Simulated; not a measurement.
{"fragment": "C2H2", "formula": "C2H2", "face": "W(110)", "about": "Part of a network of reactions for the thermal atomic layer deposition of W on itself. The slab was cut from the crystal at rev-vdW-DF2's lattice (a = 3.172 Å), and is 6.7 Å thick, with its lowest 50% of atoms held. In rev-vdW-DF2's tests of this slab with Cl, CO and an adatom, a finer k-mesh than the energies' moved an energy of adsorption by up to 0.04 eV (2.1%), a wider cell (where the site was the same) by 0.010 eV (0.5%), and more held layers by 0.02 eV (0.8%), where the percentages are of those energies' mean size.", "method": "Plane-wave PAW DFT. rev-vdW-DF2 made the structures and vibrations, from starts that learned potentials proposed, and r²SCAN+rVV10, optB88-vdW and RPBE are single points on those structures. optB88-vdW is close kin to rev-vdW-DF2, so their agreement shows little, and RPBE has no dispersion, so it binds large fragments too weakly. A star marks what is adsorbed. Each fragment is alone in its cell on a clean face, where a film that grows is crowded and rough. Energies are electronic, with no zero-point energy unless they say so. The slab is W64, with its lowest 32 atoms held, in a cell of 1.14 nm² by 22.5 Å, with a dipole correction. Its k-mesh is 3×3 for structures and 3×3 for energies, which are extrapolated from a Gaussian smearing of 0.2 eV. Each energy had a search for lower electronic states. rev-vdW-DF2's also tested for a magnet, and the other methods have spin only where it found one. Free molecules and solids were relaxed in rev-vdW-DF2 too, in cells and meshes of their own, and each method has one cutoff for them and the slab. Atoms count as bonded within 1.22 times the sum of their covalent radii plus 0.1 Å, and hollows of different stacking aren't told apart. Wavenumbers are with the slab held still, so by the reduced mass the stretch of a bond to one of its atoms is too low, by up to about half where that atom is much the lighter.", "search": "The learned potential PET-MAD relaxed 40 starts, which were made by docking it at random sites. It then tried 16 changes to the lowest. Another learned potential relaxed 96 more starts. DFT relaxed 1 of the proposed structures.", "known_errors": ["Against 9 binding energies of H, O and small molecules on Ru, Rh and Ir, derived from measurements, the mean absolute error was 0.33 eV (29% of the mean size) in rev-vdW-DF2, 0.49 (43%) in r²SCAN+rVV10, 0.33 (29%) in optB88-vdW and 0.29 (25%) in RPBE. In rev-vdW-DF2, all of them were too strong. RPBE's error is mostly that of NH₃ and two alkanes, which it binds too weakly or not at all. In rev-vdW-DF2, 7 differences between them of over 0.2 eV (0.61 on average) were 25% off, and 100% had the right sign. So rev-vdW-DF2 missed our pass mark (0.2 eV and 25%, with differences under 50% off and 85% right in sign). Trends between faces are barely tested. No measured case had a halogen, a precursor or a large ligand, or was on Mo or a compound.", "A random 75 early fragments were searched again, about three times as hard and from another seed. In rev-vdW-DF2 that found a state over 0.1 eV lower (3% of a mean formation energy) in 6 of them, by at most 0.8 eV. The larger ones among them had had about 50 to 65 starts on PET-MAD, where later ones have 112."], "adsorption_energy_eV": {"reaction": "C2H2(g) → C2H2*", "rev-vdW-DF2": -4.53, "r²SCAN+rVV10": -5.02, "optB88-vdW": -4.32, "RPBE": -3.84, "range": "1.18 eV, 27% of their mean size (0.70 eV without RPBE)", "signs": "agree"}, "formation_energy_eV": {"reaction": "2 CH4(g) → C2H2* + 3 H2(g)", "rev-vdW-DF2": -0.02, "r²SCAN+rVV10": -0.11, "optB88-vdW": 0.11, "RPBE": 0.69, "range": "0.80 eV, 344% of their mean size (0.22 eV without RPBE)", "signs": "differ"}, "desorption": {"about": "Whole, by detailed balance with an ideal gas, assuming that every collision sticks with no barrier, on 15 sites a nm². It may react sooner. The adsorbate's atoms vibrate harmonically on a rigid slab, with imaginary modes and those under 50 cm⁻¹ raised to that, which understates the entropy of what is loosely bound.", "°C": [200, 300, 400], "rev-vdW-DF2_zero_point_change_on_adsorbing_eV": 0.07, "free_energy_of_adsorption_at_10_Pa_eV": {"rev-vdW-DF2": [-3.26, -3.0, -2.74], "r²SCAN+rVV10": [-3.75, -3.49, -3.23], "optB88-vdW": [-3.06, -2.8, -2.54], "RPBE": [-2.58, -2.32, -2.06]}, "log10_rate_constant_per_s": {"rev-vdW-DF2": [-30.6, -22.2, -16.4], "r²SCAN+rVV10": [-35.8, -26.5, -20.1], "optB88-vdW": [-28.4, -20.5, -14.9], "RPBE": [-23.3, -16.2, -11.3], "range": [12.5, 10.3, 8.8], "range_without_RPBE": [7.4, 6.0, 5.2]}}, "in_rev-vdW-DF2": {"bonded": "C to 3 W (×2)", "bonds_to_the_slab_Å": {"C1–W(s)": [2.15, 2.3, 2.3], "C3–W(s)": [2.15, 2.3, 2.3]}, "own_bonds_Å": {"C1–H2": 1.1, "C1–C3": 1.44, "C3–H4": 1.1}, "bader_charge_e": -1.25, "bader_charges_e": {"C1": -0.69, "H2": 0.07, "C3": -0.69, "H4": 0.07}, "work_function_eV": {"clean": 5.02, "with_it": 4.7}, "d_band_centre_of_the_bonded_atoms_when_clean_eV": 0.0, "largest_move_of_a_slab_atom_Å": 0.07, "wavenumbers_cm-1": "334 335 338 462 490 743 839 917 1128 1137 2941 2953", "structure_Å": "C1 0.00 0.00 1.54; H2 -0.41 0.29 2.52; C3 1.18 -0.83 1.54; H4 1.59 -1.12 2.52; W(s) -0.34 -1.73 0.07; W(s) -1.26 0.89 0.04; W(s) 1.52 0.90 0.07; W(s) 2.44 -1.72 0.04"}, "run_times": ["a search for a fragment's poses with the learned potential PET-MAD (68 atoms): 113 s on 16 vCPUs (Intel Xeon).", "relaxations with a learned potential, and not DFT (68 atoms): 11 s on one shared H100.", "rev-vdW-DF2 relaxation of a slab, 2 runs (64 to 68 atoms): 78 to 106 s each on 16 vCPUs (AMD EPYC, Intel Xeon).", "rev-vdW-DF2 single point on a slab, with a search for lower electronic states, 3 runs (64 to 68 atoms): 35 to 399 s each on 16 vCPUs (AMD EPYC).", "r²SCAN+rVV10 single point on a slab, with a search for lower electronic states, 2 runs (64 to 68 atoms): 153 to 196 s each on 16 vCPUs (AMD EPYC, Intel Xeon).", "optB88-vdW single point on a slab, with a search for lower electronic states, 2 runs (64 to 68 atoms): 69 to 75 s each on 16 vCPUs (AMD EPYC, Intel Xeon).", "RPBE single point on a slab, with a search for lower electronic states, 2 runs (64 to 68 atoms): 35 to 36 s each on 16 vCPUs (AMD EPYC).", "rev-vdW-DF2 force constants of an adsorbate by finite differences in the DFT code (68 atoms): 609 s on 16 vCPUs (AMD EPYC)."]}